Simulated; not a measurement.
{"formula": "CaNiSi4O10", "space_group": "P2", "property": "band gap", "method": {"name": "HSE06, without phonons or spin–orbit coupling", "program": "dft", "known_error": "In our tests on 44 magnetic insulators of 3d metals, HSE06 missed the measured gap, mostly an edge of absorption, by 0.7 eV on average, and was usually too wide."}, "notes": ["The least direct gap is taken within one spin.", "Excitations within a partly filled d shell can absorb light far below this gap.", "Coordinates of k are in the reciprocal axes of the conventional cell.", "The remaining notes are on the crystal's structure and ground state.", "r²SCAN+U can choose the wrong magnetic order, or give one to a crystal that really has none.", "With a U, an order of the d orbitals can distort a crystal far more than it really does."], "caution": "The crystal's structure or ground state is in some doubt; see the notes after the results.", "structure": {"cell": {"a": 7.341, "b": 15.121, "c": 7.352, "beta": 90.2}, "sites": [["Ca", "1a", 0, 0, 0], ["Ca", "1a", 0, 0.4984, 0], ["Ca", "1d", 0.5, 0.0021, 0.5], ["Ca", "1d", 0.5, 0.5027, 0.5], ["Ni", "1b", 0, 0.0783, 0.5], ["Ni", "1b", 0, 0.5798, 0.5], ["Ni", "1c", 0.5, 0.4232, 0], ["Ni", "1c", 0.5, 0.9227, 0], ["Si", "2e", 0.1743, 0.3509, 0.7442], ["Si", "2e", 0.175, 0.8546, 0.2513], ["Si", "2e", 0.247, 0.8534, 0.6744], ["Si", "2e", 0.25, 0.1451, 0.8242], ["Si", "2e", 0.2508, 0.3566, 0.3243], ["Si", "2e", 0.2528, 0.648, 0.1748], ["Si", "2e", 0.3256, 0.1507, 0.2448], ["Si", "2e", 0.3258, 0.6476, 0.7513], ["O", "2e", 0.0433, 0.3747, 0.2534], ["O", "2e", 0.0445, 0.8737, 0.7531], ["O", "2e", 0.101, 0.583, 0.2505], ["O", "2e", 0.1072, 0.0759, 0.7458], ["O", "2e", 0.2016, 0.2465, 0.7775], ["O", "2e", 0.2123, 0.7518, 0.2068], ["O", "2e", 0.2407, 0.1294, 0.0446], ["O", "2e", 0.2434, 0.5818, 0.6033], ["O", "2e", 0.2454, 0.0892, 0.401], ["O", "2e", 0.2488, 0.876, 0.4564], ["O", "2e", 0.2532, 0.9218, 0.105], ["O", "2e", 0.2552, 0.4124, 0.9007], ["O", "2e", 0.2557, 0.3745, 0.5442], ["O", "2e", 0.2558, 0.6264, 0.9564], ["O", "2e", 0.288, 0.75, 0.7059], ["O", "2e", 0.3028, 0.255, 0.2824], ["O", "2e", 0.3938, 0.4255, 0.2464], ["O", "2e", 0.4004, 0.9169, 0.7546], ["O", "2e", 0.4552, 0.6277, 0.2573], ["O", "2e", 0.4576, 0.1249, 0.7573]], "relaxed_in": "r²SCAN+U (U = 2.4 eV on Ni)", "starting_structure": "a calculated one from the Alexandria database"}, "values": {"band_gap_eV": 3.65, "gap_type": "between opposite spins", "valence_top_at": "zone-boundary point k = (0, 0.5, 0)", "conduction_bottom_at": "Γ", "least_direct_gap_eV": 4.1, "least_direct_gap_at": "Γ", "sizes_of_the_largest_moments_within_atomic_spheres_μB": {"Ni": 1.69}}, "ground_state": {"method": "r²SCAN+U", "program": "dft", "energy_above_hull_meV_per_atom": 59, "band_gap_eV": 2.97, "magnetic_order": "ferromagnetic", "kind_of_order_is_decided_in_this_method": false}, "notes_on_the_results": {"notes": ["The valence top is in the majority spin, and the conduction bottom in the other.", "At their nearest, the two edges' k-points lie 0.21 Å⁻¹ apart.", "HSE06's result is from a start with a U on the d or f orbitals (but none in the result).", "From the usual start a spin shrank or turned over, and the run ended 4 meV per atom higher, with no atom moved.", "The remaining notes are on the crystal's structure and ground state.", "The crystal's structure is within 0.1 Å of space group P2_12_12.", "The crystal's relaxation began in space group P4/ncc with 64 atoms in the primitive cell, and didn't keep that symmetry.", "The magnetic order is undecided, since the lowest states are too close to rank with confidence."]}, "run_times": {"this_property": ["HSE06 single point with band energies, 2 runs (64 atoms, 8 k-points, bands at 4 k-points, spin-polarised): 2.7 to 3.1 min each on 32 vCPUs (Intel Xeon).", "PBEsol+U single point, 4 runs (64 atoms, 4 k-points, spin-polarised): 39 to 90 s each on 4 vCPUs, summing to 4.1 min.", "PBEsol+U search for the lowest filling of the orbitals (64 atoms, 4 k-points, spin-polarised, light settings): 7.1 min on 16 vCPUs (Intel Xeon).", "HSE06 single point (64 atoms, 8 k-points, spin-polarised): 1.9 min on 32 vCPUs (Intel Xeon).", "Together these used 6.3 vCPU-hours."]}}